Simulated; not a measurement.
{"film": "amorphous Ge₂As₃Se₅", "guest": "Al", "charge": "+1", "method": "Plane-wave PAW DFT in our DFT code, at Γ, in fixed periodic cells with one added atom of the guest. Many starts were proposed by a learned potential, and r²SCAN found every structure here, with a cutoff of 330 eV, coarse grids and a held total spin. Energies are single points at those structures, with a free spin and the program's search for lower electronic states, in r²SCAN, r²SCAN+rVV10 and PBEsol at 570 eV, and in HSE06 and DD-PBE0 at 510 eV. (The cutoffs are smooth, and the program's warnings quote their upper ends, 10% higher.) Another method may prefer another site, spin or path than r²SCAN's. DD-PBE0 is PBE0 with 1/ε∞ of exact exchange, here 0.14. A full shell with a wide gap was tested for a magnetic state only in r²SCAN. There is no spin–orbit coupling, and no thermal or zero-point term. A cell's highest filled and lowest empty Kohn–Sham levels are given where they lie at the guest, shifted for its images, which can put them outside the gap.", "cells": "The film is modelled by 6 periodic cells, with no surface, which were chosen from 10 for a low energy and a wide gap. First a learned NEP potential quenched them from the melt at a median rate of about 0.5 K/ps under 0.3 GPa, and the learned PET-MAD-S 1.6 annealed those. r²SCAN, in an earlier build of our DFT code, then aged each by keeping whichever of over 100 local disturbances lowered it, and r²SCAN+rVV10 relaxed it to zero stress. This record uses 2 of them.", "check_against_measurements": "This film and charge haven't been checked. In the method's main check, which it missed, singly charged ions' barriers in SiO₂ and As₂Se₃ were about a quarter too low. Six looser comparisons were from 56% too low to 31% too high, and four disputed or doubtful measurements were missed by factors of 2 to 9.", "known_errors": "Cells' barriers scatter by a median 21% of their mean. A missed chain leaves a barrier too high, and a missed site too low. Searched twice as hard from another seed, 11 barriers under 2.8 eV moved by a mean of 7% (37% at worst). Higher ones are usually too high: 11 moved by a mean of 12% (39% at worst), mostly downwards. The RPA, at r²SCAN's structures, differed from 113 full shells' barriers by a mean of 4%, and VASP's r²SCAN from 14 barriers by 1%. In cells four times as large, 9 barriers at charge +1 moved by a mean of 1.4%, and 3 other saddles weren't found again. Real films have rarer and deeper traps, and other defects, than a few small cells do.", "film_alone": {"atoms_in_a_cell": {"As": 30, "Ge": 20, "Se": 50}, "density_g_per_cm3": 4.48, "r²SCAN_permittivity_at_Γ_as_a_median_of_three_cells": {"static": 9.21, "optical": 6.99}, "gap_at_Γ_eV": {"r²SCAN": 1.32, "r²SCAN+rVV10": 1.31, "PBEsol": 1.06, "HSE06": 1.78, "DD-PBE0": 1.85}, "flaws_summed_over_these_cells": {"As with 4 bonds": 1, "Ge with 3 bonds": 2, "Ge with 2 bonds": 2, "Se with 3 bonds": 3, "Se with 1 bonds": 2}}, "definitions": "A cell's barrier is the highest top on the lowest chain of hops found that takes the guest from its lowest site to a site at least 10 Å away, and counts from the lowest site. The search, in r²SCAN, pulled the guest from the low sites in many directions, ran elastic bands between some of them, converged the saddles that mattered, and relaxed to both sides of each. The other methods were run only at the first site and r²SCAN's one or two highest tops, so they can miss their own highest. It's that atom's own barrier, with no field and no other defect. The charge is the whole cell's, and the barrier has no correction for its images. The film's strain energy is that of its atoms as they stand, with the guest taken away, over the untouched film. Its lasting change compares the last site with the first, each emptied and relaxed. Two of the film's atoms count as bonded up to 0.33 Å over their covalent radii's sum, unless both are Si, Ge, B or P and they share two or more N, O or C neighbours. A bond is listed as broken or made only if their distance also changes by over 0.5 Å, and a metal's contacts with metals, Si or Ge aren't listed.", "this_charge's_mean_energy_over_the_stablest_at_mid-gap_eV": {"r²SCAN": 0.0, "HSE06": 0.0}, "methods_spread_percent_of_r²SCAN's": 16, "methods_agree_on_the_cells'_order": true, "rates": {"about": "log₁₀ of the rate a second of such a move, from each method's mean barrier, with an assumed prefactor of 10¹³ a second, no field, and the film and the charge unchanged. An error of 0.2 eV is 1.5 powers of ten at 400 °C.", "100 °C": {"r²SCAN": -22.7, "r²SCAN+rVV10": -22.4, "PBEsol": -20.2, "HSE06": -25.8, "DD-PBE0": -22.9, "r²SCAN's_slowest_and_fastest_cells": [-27.6, -17.8]}, "400 °C": {"r²SCAN": -6.8, "r²SCAN+rVV10": -6.6, "PBEsol": -5.4, "HSE06": -8.5, "DD-PBE0": -6.9, "r²SCAN's_slowest_and_fastest_cells": [-9.5, -4.1]}}, "by_cell": {"cell 1": {"search": "6 paths that a learned potential proposed, 129 pulls (41 of them drawing together atoms of the film that had lost a bond) and 14 bands met 165 sites and 21 converged saddles, in 14,906 force calls, of which the last 7,884 gained little or nothing.", "r²SCAN": {"lowest_site": {"film's_bonds_changed": {"broken": {"As–Se": 1, "As–As": 1, "Ge–Se": 2}, "made": {"As–Ge": 1, "As–Se": 1, "Ge–Se": 2}}, "neighbours_Å": "Se 2.39, Se 2.51, Se 2.51, Ge 2.54, Se 2.75", "guest's_Bader_charge_e": 2.15, "cell's_moment_μB": 0, "film's_strain_energy_eV": 2.18, "atoms_within_3.6_Å_of_the_guest_xyz": "Se 1.06 2.14 -0.08; Se -1.51 0.83 1.82; Se -1.89 0.00 -1.65; Ge 1.13 -1.95 1.17; Se 1.38 -1.09 -2.12; Ge -3.26 0.53 0.33"}, "highest_top": {"distance_from_the_lowest_site_Å": 7.5, "film's_bonds_changed_since_then": {"broken": {"As–Se": 3, "As–Ge": 1, "Ge–Se": 3}, "made": {"As–Se": 2, "As–As": 1, "Ge–Se": 2}}, "neighbours_Å": "Se 2.40, Se 2.42, Se 2.49, Se 2.51", "guest's_Bader_charge_e": 2.19, "cell's_moment_μB": 0, "film's_strain_energy_eV": 4.55, "atoms_within_3.6_Å_of_the_guest_xyz": "Se 1.58 1.80 -0.11; Se 0.37 -1.67 -1.71; Se -2.45 -0.32 -0.30; Se 0.54 -0.40 2.42; Ge -1.50 -0.58 -2.61; Se 3.07 -1.20 0.06"}, "hops": [{"top_eV": 1.25, "neighbours_at_the_top_Å": "Se 2.36, Se 2.37, Se 2.49, Se 2.56", "next_site_eV": 0.41, "neighbours_there_Å": "Se 2.38, Se 2.38, As 2.48, Se 2.54", "guest_moves_Å": 2.1, "film's_largest_move_Å": 1.0}, {"top_eV": 1.71, "neighbours_at_the_top_Å": "Se 2.33, Se 2.41, As 2.47, As 2.59", "next_site_eV": 0.81, "neighbours_there_Å": "Se 2.29, As 2.48, Se 2.50, As 2.66, As 2.87", "guest_moves_Å": 2.5, "film's_largest_move_Å": 2.5, "lesser_sites_passed": 7}, {"top_eV": 1.56, "neighbours_at_the_top_Å": "Se 2.28, Se 2.40, Se 2.49", "next_site_eV": 1.34, "neighbours_there_Å": "Se 2.30, Se 2.43, Se 2.50, Se 2.52", "guest_moves_Å": 2.8, "film's_largest_move_Å": 1.1, "lesser_sites_passed": 1}, {"top_is": "the highest point of a pull or a band, as no saddle converged", "neighbours_at_the_top_Å": "Se 2.40, Se 2.42, Se 2.49, Se 2.51", "next_site_eV": 1.12, "neighbours_there_Å": "Se 2.39, Se 2.43, As 2.48, Se 2.48, Ge 2.91", "guest_moves_Å": 3.8, "film's_largest_move_Å": 1.5, "lesser_sites_passed": 2}, {"top_eV": 2.09, "top_is": "the highest point of a pull or a band, as no saddle converged", "neighbours_at_the_top_Å": "Se 2.36, As 2.42, As 2.53, Se 2.72, Se 2.94, Ge 2.96", "next_site_eV": 1.64, "neighbours_there_Å": "Se 2.38, Se 2.42, As 2.43, As 2.53, Ge 2.89", "guest_moves_Å": 0.7, "film's_largest_move_Å": 1.0}, {"top_eV": 2.17, "neighbours_at_the_top_Å": "Se 2.38, As 2.42, As 2.48, Se 2.98", "next_site_eV": 1.58, "neighbours_there_Å": "Se 2.42, As 2.45, Se 2.48, As 2.51", "guest_moves_Å": 2.0, "film's_largest_move_Å": 0.9}], "film's_bonds_changed_at_the_end": {"broken": {"As–Ge": 1, "As–Se": 4, "Ge–Se": 3}, "made": {"As–Se": 2, "As–As": 1, "Ge–Se": 3, "Se–Se": 1}}, "lasting_change_in_the_film_eV": 1.16}}, "cell 2": {"search": "4 paths that a learned potential proposed, 104 pulls (27 of them drawing together atoms of the film that had lost a bond) and 10 bands met 123 sites and 14 converged saddles, in 8,969 force calls, of which the last 4,343 gained little or nothing.", "r²SCAN": {"lowest_site": {"film's_bonds_changed": {"broken": {"As–Se": 2, "As–As": 1, "Ge–Se": 3}, "made": {"As–Se": 3, "As–Ge": 1, "Ge–Ge": 1}}, "neighbours_Å": "Se 2.37, Se 2.42, Se 2.53, Se 2.58, As 2.76", "guest's_Bader_charge_e": 2.17, "cell's_moment_μB": 0, "film's_strain_energy_eV": 1.72, "atoms_within_3.6_Å_of_the_guest_xyz": "Se -1.89 -1.29 0.63; Se 0.40 2.39 -0.06; Se 1.67 -1.74 -0.78; Se 0.68 -0.37 2.46; As -0.88 0.17 -2.61; As -1.35 0.82 3.01"}, "highest_top": {"distance_from_the_lowest_site_Å": 7.6, "film's_bonds_changed_since_then": {"broken": {"As–Se": 5, "As–Ge": 1, "Ge–Ge": 1, "Se–Se": 1}, "made": {"As–Se": 3, "As–As": 1, "Ge–Se": 3, "Se–Se": 1}}, "neighbours_Å": "Se 2.34, As 2.40, Se 2.46, Se 2.55", "guest's_Bader_charge_e": 2.15, "cell's_moment_μB": 0, "film's_strain_energy_eV": 3.18, "atoms_within_3.6_Å_of_the_guest_xyz": "Se -2.08 -0.64 0.88; As 0.71 2.07 -0.99; Se 0.85 1.80 1.45; Se 0.21 -1.97 -1.60; Ge -1.36 -2.71 0.10; Se 2.74 -0.52 1.31; Se -1.06 3.02 0.37"}, "hops": [{"top_eV": 0.6, "neighbours_at_the_top_Å": "Se 2.32, Se 2.42, Ge 2.48, Se 2.72", "next_site_eV": 0.13, "neighbours_there_Å": "Se 2.30, Se 2.42, Se 2.43, Ge 2.46, As 2.98", "guest_moves_Å": 2.8, "film's_largest_move_Å": 1.9, "lesser_sites_passed": 3}, {"top_eV": 1.57, "neighbours_at_the_top_Å": "Se 2.37, Se 2.41, Se 2.43, Ge 2.43", "next_site_eV": 1.09, "neighbours_there_Å": "Se 2.37, Se 2.40, Se 2.50, Ge 2.55", "guest_moves_Å": 1.0, "film's_largest_move_Å": 2.8, "lesser_sites_passed": 3}, {"top_eV": 1.55, "neighbours_at_the_top_Å": "Se 2.36, Ge 2.46, Se 2.50, Se 2.87", "next_site_eV": 0.68, "neighbours_there_Å": "Se 2.33, Se 2.44, As 2.47, Ge 2.49", "guest_moves_Å": 2.1, "film's_largest_move_Å": 1.1, "lesser_sites_passed": 1}, {"top_eV": 1.64, "neighbours_at_the_top_Å": "Se 2.36, Se 2.40, As 2.47, Ge 2.72, As 2.93", "next_site_eV": 0.78, "neighbours_there_Å": "Se 2.39, As 2.46, Se 2.47, Se 2.62, Se 2.67", "guest_moves_Å": 2.1, "film's_largest_move_Å": 1.2, "lesser_sites_passed": 1}, {"top_eV": 2.28, "neighbours_at_the_top_Å": "Se 2.34, As 2.40, Se 2.46, Se 2.55", "next_site_eV": 0.54, "neighbours_there_Å": "Se 2.29, Se 2.37, Se 2.46, Se 2.49", "guest_moves_Å": 5.0, "film's_largest_move_Å": 1.8, "lesser_sites_passed": 4}], "film's_bonds_changed_at_the_end": {"broken": {"As–Se": 3, "As–Ge": 1, "Ge–Ge": 1, "Se–Se": 1}, "made": {"As–Se": 2, "As–As": 1, "Ge–Se": 3}}, "lasting_change_in_the_film_eV": -0.22}}}, "doubts": ["Some of these results are doubtful; see the notes after them."], "notes_on_the_results": {"doubts": ["The highest top in cell 1 is the highest point of a pull or a band, as no saddle converged, so it's rough.", "At the lowest site in cell 1, the guest binds to or undoes a flaw of the cell's own (As with 4 bonds, Ge with 2 bonds, Se with 1 bonds), which may hold some of the charge, and may be rarer in a real film.", "In cell 1 the guest leaves the film damaged, so a lower way probably exists, which may be a collective one.", "At the lowest site in cell 2, the guest binds to or undoes a flaw of the cell's own (Ge with 3 bonds, Se with 1 bonds, Se with 3 bonds), which may hold some of the charge, and may be rarer in a real film.", "In cell 2 the guest leaves the film damaged, so a lower way probably exists, which may be a collective one."]}, "run_times": ["further relaxations at one charge, in r²SCAN at the searches' cutoff, in our DFT code, 2 runs (101 atoms): 183 to 197 s each on one H100.", "a stretch of the search for hops, in r²SCAN at the searches' cutoff, in our DFT code, 4 runs (101 atoms): 469 to 995 s each on one H100.", "searches for saddles and their ends with a learned potential, and not DFT, 4 runs (101 atoms): 550 to 628 s each on one shared H100.", "saddles from proposed paths, in r²SCAN at the searches' cutoff, in our DFT code, 2 runs (101 atoms): 170 to 295 s each on one H100.", "bands that could complete a lower chain, in r²SCAN at the searches' cutoff, in our DFT code, 2 runs (101 atoms): 44 to 71 s each on one H100.", "single points in r²SCAN, with the search for lower states, in our DFT code, 8 runs (100 to 101 atoms): 285 to 2,470 s each on 8 vCPUs (AMD EPYC 9755).", "single points in r²SCAN, then r²SCAN+rVV10, then PBEsol, with the search for lower states, in our DFT code, 4 runs (101 atoms): 428 to 510 s each on 8 vCPUs (AMD EPYC 9755).", "single points in HSE06, then DD-PBE0, with the search for lower states, in our DFT code, 4 runs (101 atoms): 44 to 59 s each on one H100.", "relaxations of the film with the guest taken out, in r²SCAN at the searches' cutoff, in our DFT code, 2 runs (100 atoms): 766 to 1,647 s each on 4 vCPUs (AMD EPYC 9755)."]}